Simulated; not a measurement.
{"series": "a proton's hop in amorphous Al₂O₃, towards the channel's middle, in a stack of amorphous Al₂O₃ on bixbyite In₂O₃(001), by its depth at interface 1, bixbyite In₂O₃(001) under amorphous Al₂O₃", "what_changes": "its depth, and with it the local bonds and strain, which differ from site to site", "about": "These values are gathered from the members' own records, and the series may have further members that aren't given here. A pair of members is compared in the methods that have both. The methods disagree on it if two put it in opposite orders, each by more than any stated margin, and it's otherwise too close to tell if one is within that margin. Signs are counted likewise. A percentage is null where the mean size is within the margin. Agreement between methods doesn't show that they're right.", "quantities": [{"quantity": "the barrier from the start, in eV", "methods_and_checks": ["Plane-wave PAW DFT, with waves that fade out about a cutoff of 510 eV and end at 561, the one k-point (¼, ¼, ¼) and 0.01 eV of Gaussian smearing. A learned potential proposed each route, and r²SCAN and HSE06 each relaxed its ends and its elastic band, unless a member's note says otherwise. The other hybrids are single points on HSE06's path, and the other functionals on r²SCAN's. Each member has its own lowest route, so the partner atoms can differ, as well as what the series changes. A route has a start and an end. Each is this route's own local minimum, with the reactants or the products side by side, and their lowest form can lie well under it. Against 10 measured activation energies of H₂'s reaction with dangling bonds and of the H's loss, with zero-point terms, HSE06 was 0.35 eV off on average (16% of their size). That missed our marks, but beat predicting no change between like cases. The others' mean misses were: HISS 0.36 eV (17%), r²SCAN 0.39 eV (18%). At the Si and Ge of a channel, its barriers counted from H₂ in the gas were on average 0.33 eV too low (21%), and its energies to free an H atom 0.48 eV too high (18%). Some of the measured barriers count from H₂ dissolved in the oxide, which could move that first error by 0.1 eV (6%) either way. Those are all in Si, SiGe, SiC or SiO₂, and no other material's, passivant's or step's energy was checked. On amorphous Al₂O₃ on bixbyite In₂O₃(001): The disorder of so small a cell leaves a built-in field of about 0.5 V/nm in the film, in HSE06, which shifts its levels with depth."], "members": [{"member": "at a depth of 0.1 Å (O118, which was bonded to two Al and two In)", "HSE06": 0.02, "HISS": 0.05, "r²SCAN": 0.02}, {"member": "at a depth of 1.2 Å (O193, which was bonded to two Al and one In)", "note": "In r²SCAN another route's end, with the products placed otherwise, lies 0.34 eV under this one's, so the barrier from there is that much higher.", "HSE06": 1.2, "HISS": 1.3, "r²SCAN": 1.17}, {"member": "at a depth of 1.9 Å (O203, which was bonded to three Al)", "note": "In r²SCAN another route's start, with the reactants placed otherwise, lies 0.54 eV under this one's, so the barrier from there is that much higher. In r²SCAN another route's end, with the products placed otherwise, lies 0.37 eV under this one's, so the barrier from there is that much higher. The two paths differ in whether Al156–O206 changes, so some of the functionals' spread may come from that.", "HSE06": 0.2, "HISS": 0.23, "r²SCAN": 0.21}, {"member": "at a depth of 3.0 Å (O199, which was bonded to three Al)", "HSE06": 0.27, "HISS": 0.25, "r²SCAN": 0.31}], "agreement": {"margin": 0.05, "all methods": {"on_each_member's_sign": {"agree": 3, "disagree": 0, "too_close_to_tell": 1}, "on_each_pair's_order": {"agree": 5, "disagree": 0, "too_close_to_tell": 1}}, "HISS against HSE06": {"on_each_member's_sign": {"agree": 3, "disagree": 0, "too_close_to_tell": 1}, "on_each_pair's_order": {"agree": 5, "disagree": 0, "too_close_to_tell": 1}, "mean_difference": 0.035, "mean_absolute_difference_as_percent_of_the_mean_size": 10.7, "mean_absolute_difference_in_changes_between_members_as_percent_of_their_mean_size": 10.0}, "r²SCAN against HSE06": {"on_each_member's_sign": {"agree": 3, "disagree": 0, "too_close_to_tell": 1}, "on_each_pair's_order": {"agree": 6, "disagree": 0}, "mean_difference": 0.005, "mean_absolute_difference_as_percent_of_the_mean_size": 4.7, "mean_absolute_difference_in_changes_between_members_as_percent_of_their_mean_size": 6.1}}}, {"quantity": "the reverse barrier, in eV", "methods_and_checks": ["Plane-wave PAW DFT, with waves that fade out about a cutoff of 510 eV and end at 561, the one k-point (¼, ¼, ¼) and 0.01 eV of Gaussian smearing. A learned potential proposed each route, and r²SCAN and HSE06 each relaxed its ends and its elastic band, unless a member's note says otherwise. The other hybrids are single points on HSE06's path, and the other functionals on r²SCAN's. Each member has its own lowest route, so the partner atoms can differ, as well as what the series changes. A route has a start and an end. Each is this route's own local minimum, with the reactants or the products side by side, and their lowest form can lie well under it. Against 10 measured activation energies of H₂'s reaction with dangling bonds and of the H's loss, with zero-point terms, HSE06 was 0.35 eV off on average (16% of their size). That missed our marks, but beat predicting no change between like cases. The others' mean misses were: HISS 0.36 eV (17%), r²SCAN 0.39 eV (18%). At the Si and Ge of a channel, its barriers counted from H₂ in the gas were on average 0.33 eV too low (21%), and its energies to free an H atom 0.48 eV too high (18%). Some of the measured barriers count from H₂ dissolved in the oxide, which could move that first error by 0.1 eV (6%) either way. Those are all in Si, SiGe, SiC or SiO₂, and no other material's, passivant's or step's energy was checked. On amorphous Al₂O₃ on bixbyite In₂O₃(001): The disorder of so small a cell leaves a built-in field of about 0.5 V/nm in the film, in HSE06, which shifts its levels with depth."], "members": [{"member": "at a depth of 0.1 Å (O118, which was bonded to two Al and two In)", "HSE06": 0.69, "HISS": 0.74, "r²SCAN": 0.69}, {"member": "at a depth of 1.2 Å (O193, which was bonded to two Al and one In)", "note": "In r²SCAN another route's end, with the products placed otherwise, lies 0.34 eV under this one's, so the barrier from there is that much higher.", "HSE06": 0.13, "HISS": 0.18, "r²SCAN": 0.11}, {"member": "at a depth of 1.9 Å (O203, which was bonded to three Al)", "note": "In r²SCAN another route's start, with the reactants placed otherwise, lies 0.54 eV under this one's, so the barrier from there is that much higher. In r²SCAN another route's end, with the products placed otherwise, lies 0.37 eV under this one's, so the barrier from there is that much higher. The two paths differ in whether Al156–O206 changes, so some of the functionals' spread may come from that.", "HSE06": 0.47, "HISS": 0.54, "r²SCAN": 0.47}, {"member": "at a depth of 3.0 Å (O199, which was bonded to three Al)", "HSE06": 0.61, "HISS": 0.72, "r²SCAN": 0.54}], "agreement": {"margin": 0.05, "all methods": {"on_each_member's_sign": {"agree": 4, "disagree": 0}, "on_each_pair's_order": {"agree": 5, "disagree": 0, "too_close_to_tell": 1}}, "HISS against HSE06": {"on_each_member's_sign": {"agree": 4, "disagree": 0}, "on_each_pair's_order": {"agree": 5, "disagree": 0, "too_close_to_tell": 1}, "mean_difference": 0.07, "mean_absolute_difference_as_percent_of_the_mean_size": 14.7, "mean_absolute_difference_in_changes_between_members_as_percent_of_their_mean_size": 11.0}, "r²SCAN against HSE06": {"on_each_member's_sign": {"agree": 4, "disagree": 0}, "on_each_pair's_order": {"agree": 6, "disagree": 0}, "mean_difference": -0.0225, "mean_absolute_difference_as_percent_of_the_mean_size": 4.7, "mean_absolute_difference_in_changes_between_members_as_percent_of_their_mean_size": 12.6}}}, {"quantity": "the reaction energy, in eV", "methods_and_checks": ["Plane-wave PAW DFT, with waves that fade out about a cutoff of 510 eV and end at 561, the one k-point (¼, ¼, ¼) and 0.01 eV of Gaussian smearing. A learned potential proposed each route, and r²SCAN and HSE06 each relaxed its ends and its elastic band, unless a member's note says otherwise. The other hybrids are single points on HSE06's path, and the other functionals on r²SCAN's. Each member has its own lowest route, so the partner atoms can differ, as well as what the series changes. A route has a start and an end. Each is this route's own local minimum, with the reactants or the products side by side, and their lowest form can lie well under it. Against 10 measured activation energies of H₂'s reaction with dangling bonds and of the H's loss, with zero-point terms, HSE06 was 0.35 eV off on average (16% of their size). That missed our marks, but beat predicting no change between like cases. The others' mean misses were: HISS 0.36 eV (17%), r²SCAN 0.39 eV (18%). At the Si and Ge of a channel, its barriers counted from H₂ in the gas were on average 0.33 eV too low (21%), and its energies to free an H atom 0.48 eV too high (18%). Some of the measured barriers count from H₂ dissolved in the oxide, which could move that first error by 0.1 eV (6%) either way. Those are all in Si, SiGe, SiC or SiO₂, and no other material's, passivant's or step's energy was checked. On amorphous Al₂O₃ on bixbyite In₂O₃(001): The disorder of so small a cell leaves a built-in field of about 0.5 V/nm in the film, in HSE06, which shifts its levels with depth."], "members": [{"member": "at a depth of 0.1 Å (O118, which was bonded to two Al and two In)", "HSE06": -0.67, "HISS": -0.68, "r²SCAN": -0.66}, {"member": "at a depth of 1.2 Å (O193, which was bonded to two Al and one In)", "note": "In r²SCAN another route's end, with the products placed otherwise, lies 0.34 eV under this one's, so the barrier from there is that much higher.", "HSE06": 1.07, "HISS": 1.12, "r²SCAN": 1.06}, {"member": "at a depth of 1.9 Å (O203, which was bonded to three Al)", "note": "In r²SCAN another route's start, with the reactants placed otherwise, lies 0.54 eV under this one's, so the barrier from there is that much higher. In r²SCAN another route's end, with the products placed otherwise, lies 0.37 eV under this one's, so the barrier from there is that much higher. The two paths differ in whether Al156–O206 changes, so some of the functionals' spread may come from that.", "HSE06": -0.28, "HISS": -0.31, "r²SCAN": -0.26}, {"member": "at a depth of 3.0 Å (O199, which was bonded to three Al)", "HSE06": -0.33, "HISS": -0.47, "r²SCAN": -0.23}], "agreement": {"margin": 0.05, "all methods": {"on_each_member's_sign": {"agree": 4, "disagree": 0}, "on_each_pair's_order": {"agree": 5, "disagree": 0, "too_close_to_tell": 1}}, "HISS against HSE06": {"on_each_member's_sign": {"agree": 4, "disagree": 0}, "on_each_pair's_order": {"agree": 5, "disagree": 0, "too_close_to_tell": 1}, "mean_difference": -0.0325, "mean_absolute_difference_as_percent_of_the_mean_size": 9.8, "mean_absolute_difference_in_changes_between_members_as_percent_of_their_mean_size": 11.2}, "r²SCAN against HSE06": {"on_each_member's_sign": {"agree": 4, "disagree": 0}, "on_each_pair's_order": {"agree": 5, "disagree": 0, "too_close_to_tell": 1}, "mean_difference": 0.03, "mean_absolute_difference_as_percent_of_the_mean_size": 6.0, "mean_absolute_difference_in_changes_between_members_as_percent_of_their_mean_size": 6.5}}}]}